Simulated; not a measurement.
{"formula": "InGa3P4", "space_group": "P-43m", "property": "surface energy and band edges", "of": {"face": "(1 1 0)", "terminations": ["P, with 2 Ga at 0.08 Å beneath it as cut", "InGaP2, with P at 1.89 Å beneath it as cut"]}, "method": {"name": "r²SCAN on a slab, with HSE06 for the band edges that are marked so", "program": "dft", "known_error": "In our tests on ten faces, ionisation energies were on average 0.4 eV off in HSE06 and 0.8 in r²SCAN, and up to 1.1 and 1.7 too low (MgO), and seven faces' affinities 0.3 and 0.4 eV off on average, and up to 0.9 and 1.2; the surface energy is untested."}, "notes": ["The band edges are the crystal's own, and leave out the face's states in the gap, which either side may hold.", "The cut breaks 6.8 Ga–P (2.38 Å) and 2.3 In–P (2.51 Å) bonds per nm², for the two new faces together.", "The slab's two sides differ, so its energy and stress are their means, and any pair of numbers is in the order of the terminations.", "The slab is bare and stoichiometric. A learned potential (PET-OMat) chose its cut and starting positions, from which r²SCAN relaxed it, with its middle held. A reconstruction may have been missed.", "The remaining notes are on the crystal's structure and ground state.", "The gap in r²SCAN is typically 20 to 30% too narrow, by our tests."], "values": {"mean_surface_energy_J_per_m2": 0.83, "ionisation_energy_eV": [5.55, 5.35], "electron_affinity_eV": [3.95, 3.75], "ionisation_energy_hse06_eV": [5.78, 5.57], "electron_affinity_hse06_eV": [3.73, 3.53], "empty_surface_states_below_conduction_bottom_eV": 0.28, "mean_tensile_surface_stress_averaged_over_directions_N_per_m": 0.6, "outer_atoms_move_out_from_slab_middle_A": [{"P": 0.23}, {"Ga": -0.46, "In": -0.34, "P": 0.16}]}, "structure": {"cell": {"a": 5.566}, "sites": [["In", "1a", 0, 0, 0], ["Ga", "3c", 0, 0.5, 0.5], ["P", "4e", 0.2602, 0.2602, 0.2602]], "relaxed_in": "r²SCAN", "starting_structure": "an ordered model of a disordered alloy, made by putting other elements into a structure from the Materials Project or the Crystallography Open Database and relaxing it with the learned potential PET-OMat", "slab": {"atoms": 40, "thickness_A": 19.7, "surface_cell": {"a": 5.57, "b": 7.87, "gamma": 90.0}}}, "ground_state": {"method": "r²SCAN", "program": "dft", "energy_above_hull_meV_per_atom": 25, "magnetic_order": "none"}, "run_times": {"this_property": ["The learned potential PET-OMat, first guess at the structure, which DFT may not use (8 atoms): 8 s on 4 vCPUs (AMD EPYC).", "The learned potential PET-OMat, screening and relaxations of candidate slabs, 3 runs (at most 128 atoms): from 50 s (1 face) to 3.3 min (9 faces) on 16 vCPUs (Intel Xeon), summing to 5.2 min.", "r²SCAN single point, 11 runs (cell with vacuum): from 19 s (40 atoms, 12 k-points) to 3.6 min (64 atoms, 50 k-points) on 16 vCPUs (AMD EPYC), summing to 12 min.", "r²SCAN single point, 11 runs: from 8 s (8 atoms, 80 k-points) to 77 s (8 atoms, 1,350 k-points) on 4 vCPUs (AMD EPYC), summing to 4.0 min.", "r²SCAN relaxation in a fixed cell, 8 runs (cell with vacuum): from 8 s (24 atoms, 9 k-points, 4 steps) to 2.5 min (128 atoms, 4 k-points, 8 steps) on 16 vCPUs (AMD EPYC), summing to 6.2 min.", "r²SCAN single point with band energies, 4 runs (cell with vacuum): from 23 s (32 atoms, 16 k-points, bands at 20 k-points) to 3.9 min (128 atoms, 4 k-points, bands at 12 k-points) on 16 vCPUs (AMD EPYC), summing to 6.9 min.", "r²SCAN single point with band energies (8 atoms, 54 k-points, bands at 1 k-point): 5 s on 4 vCPUs (AMD EPYC).", "HSE06 single point with band energies (8 atoms, 54 k-points, bands at 1 k-point): 12 s on 16 vCPUs (AMD EPYC).", "HSE06 single point, 3 runs (cell with vacuum): from 2.0 min (24 atoms, 9 k-points) to 3.7 min (40 atoms, 3 k-points) on 16 vCPUs (AMD EPYC), summing to 9.5 min.", "HSE06 single point (80 atoms, 2 k-points, cell with vacuum): 36 min on 32 vCPUs (AMD EPYC).", "Together these used 30 vCPU-hours.", "These runs were for 5 cuts of its faces together."]}}